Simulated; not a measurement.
{"formula": "Rb2Pb3Br8", "space_group": "C2/m", "property": "electric field gradients and quadrupole couplings", "method": {"name": "r²SCAN+rVV10", "program": "dft", "known_error": "In our tests on 74 crystals, 83 quadrupole couplings of various elements lay typically 10% from the measured ones, and within 25% four times in five, though small ones can be far off."}, "notes": ["The gradients are for atoms at rest. Vzz is the tensor's principal value of largest size. A coupling is the size of eQVzz/h, for the isotope's tabulated quadrupole moment Q (Stone, IAEA, INDC(NDS)-0833, 2021). A site's number counts its element's sites in the structure's order.", "Spin–orbit coupling is left out, which can move the gradients at and beside Pb. In our tests it moved some heavy elements' by next to nothing, and Bi's in Bi₂Se₃ by over half.", "We haven't compared a gradient at Pb1 and Pb2 with measurement, so the known error doesn't cover it.", "The remaining notes are on the crystal's structure and ground state.", "Without spin–orbit coupling, the gap in r²SCAN+rVV10 of a halide of Tl or Pb is typically about 10% too narrow.", "With spin–orbit coupling a gap in r²SCAN+rVV10 is usually too narrow, so it needn't be nearer the real one than the gap without."], "values": {"sites": {"Rb": {"Vzz_1e21_V_per_m2": -2.01, "asymmetry": 0.15, "isotope": "87Rb", "quadrupole_coupling_size_MHz": 6.49, "highest_NQR_line_MHz": 3.26}, "Pb1": {"Vzz_1e21_V_per_m2": 7.83, "asymmetry": 0.42}, "Pb2": {"Vzz_1e21_V_per_m2": 4.15, "asymmetry": 0.03}, "Br1": {"Vzz_1e21_V_per_m2": 3.03, "asymmetry": 0.76, "Vzz_axis": "towards a neighbouring Pb", "isotope": "79Br", "quadrupole_coupling_size_MHz": 22.6, "highest_NQR_line_MHz": 12.3}, "Br2": {"Vzz_1e21_V_per_m2": -15.1, "asymmetry": 0.02, "Vzz_axis": "at 90° to its shortest bond (to Pb)", "isotope": "79Br", "quadrupole_coupling_size_MHz": 113, "highest_NQR_line_MHz": 56.5}, "Br3": {"Vzz_1e21_V_per_m2": -10.9, "asymmetry": 0.11, "Vzz_axis": "at 88° to its shortest bond (to Pb)", "isotope": "79Br", "quadrupole_coupling_size_MHz": 81.3, "highest_NQR_line_MHz": 40.7}}}, "structure": {"cell": {"a": 16.451, "b": 8.817, "c": 7.657, "beta": 108.3}, "sites": [["Rb", "4i", 0.2642, 0, 0.8314], ["Pb", "2a", 0, 0, 0], ["Pb", "4h", 0, 0.259, 0.5], ["Br", "4i", 0.1108, 0, 0.403], ["Br", "4i", 0.3827, 0, 0.542], ["Br", "8j", 0.1095, 0.236, 0.898]], "relaxed_in": "r²SCAN+rVV10", "starting_structure": "a calculated one from the Open Quantum Materials Database"}, "ground_state": {"method": "r²SCAN+rVV10", "program": "dft", "energy_above_hull_meV_per_atom": 57, "magnetic_order": "none"}, "notes_on_the_results": {"notes": ["By Löwdin's projections, Br1's p orbital along the axis of Vzz holds 1.80 electrons, and the two across it 1.83 each on average; Br2's p orbital along the axis of Vzz holds 1.94 electrons, and the two across it 1.77 each on average; Br3's p orbital along the axis of Vzz holds 1.93 electrons, and the two across it 1.80 each on average. These counts move charge from anions to cations, so they compare only between sites with like neighbours, and to about 0.03 electron. In our tests an imbalance of under 0.2 electron followed the gradient poorly."]}, "run_times": {"this_property": ["r²SCAN+rVV10 single point with electric field gradients (13 atoms, 80 k-points): 18 s on 16 vCPUs (Intel Xeon).", "r²SCAN+rVV10 single point (13 atoms, 80 k-points): 19 s on 16 vCPUs (Intel Xeon).", "Together these used 9.9 vCPU-minutes."]}}